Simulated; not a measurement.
{"formula": "LaTiO2N", "space_group": "I2_12_12_1", "property": "piezoelectric response", "method": {"name": "r²SCAN, from the Berry phases and stresses of strained cells, the Born charges and the vibrations at Γ, at 0 K", "program": "dft", "known_error": "In our tests of r²SCAN on three crystals like wurtzite, d₃₃ was 2 to 20% from the measured one, and a soft crystal's coefficients, or those whose electrons' and atoms' parts largely cancel, can be much further off."}, "notes": ["The remaining notes are on the crystal's structure and ground state.", "The gap in r²SCAN is typically 20 to 30% too narrow, by our tests."], "values": {"largest_longitudinal_e_C_per_m2": null, "largest_longitudinal_d_pC_per_N": null, "largest_shear_d_pC_per_N": null, "size_of_hydrostatic_d_pC_per_N": null, "largest_longitudinal_g_mV_m_per_N": null, "largest_thickness_coupling_k2_percent": null, "largest_shear_thickness_coupling_k2_percent": null, "largest_clamped_film_e31f_C_per_m2": null, "largest_harvesting_figure_GPa": null, "e_C_per_m2": null, "d_pC_per_N": null}, "structure": {"cell": {"a": 5.614, "b": 5.629, "c": 7.778}, "sites": [["La", "4b", 0.25, 0.0072, 0], ["Ti", "4a", 0.7302, 0, 0.25], ["O", "4b", 0.25, 0.5727, 0], ["O", "4c", 0, 0.25, 0.2062], ["N", "4c", 0, 0.25, 0.7849]], "relaxed_in": "r²SCAN", "starting_structure": "a calculated one from the Materials Project"}, "ground_state": {"method": "r²SCAN", "program": "dft", "energy_above_hull_meV_per_atom": 0, "magnetic_order": "none"}, "notes_on_the_results": {"notes": ["No reliable coefficients were found. A vibration at Γ is imaginary, at 65i cm⁻¹, so in r²SCAN the crystal would distort, unless zero-point motion or heat holds it. The response to a strain is given only at a minimum. That vibration's kinetic energy is 50% Ti and 44% O. Moving the atoms along the vibration at 65i cm⁻¹ would lower the space group to C2."]}, "run_times": {"this_property": ["r²SCAN DFPT Γ-point phonons, permittivity and Born charges with their ground state (10 atoms, 5×5×5 k-mesh, further k-points of its own for the field's response): 3.3 min on 4 vCPUs (Intel Xeon 6975P-C)."]}}